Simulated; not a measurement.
{"formula": "SrB2S4", "space_group": "P2_1/c", "property": "surface energy and band edges", "of": {"face": "(0 0 1)", "termination": "Sr, with BS at 0.12 Å beneath it as cut"}, "method": {"name": "r²SCAN on a slab, with HSE06 for the band edges that are marked so", "program": "dft", "known_error": "In our tests on ten faces, ionisation energies were on average 0.4 eV off in HSE06 and 0.8 in r²SCAN, and up to 1.1 and 1.7 too low (MgO), and seven faces' affinities 0.3 and 0.4 eV off on average, and up to 0.9 and 1.2; the surface energy is untested."}, "notes": ["The cut breaks 10.8 Sr–S (3.04 to 3.51 Å) and 4.3 B–S (1.91 to 1.95 Å) bonds per nm², for the two new faces together.", "The slab is bare and stoichiometric. A learned potential (PET-OMat) chose its cut and starting positions, from which r²SCAN relaxed it, with its middle held. A reconstruction may have been missed.", "The remaining notes are on the crystal's structure and ground state.", "The gap in r²SCAN is typically 20 to 30% too narrow, by our tests."], "values": {"surface_energy_J_per_m2": 0.4, "ionisation_energy_eV": 5.51, "electron_affinity_eV": 2.38, "ionisation_energy_hse06_eV": 5.91, "electron_affinity_hse06_eV": 2.09, "gap_at_face_eV": 3.12, "tensile_surface_stress_averaged_over_directions_N_per_m": 0.3, "outer_atoms_move_out_from_slab_middle_A": {"Sr": -0.55}}, "structure": {"cell": {"a": 6.512, "b": 14.204, "c": 6.12, "beta": 109.98}, "sites": [["Sr", "4e", 0.1889, 0.1032, 0.3043], ["B", "4e", 0.2709, 0.7278, 0.8202], ["B", "4e", 0.4657, 0.5839, 0.5689], ["S", "4e", 0.0857, 0.7389, 0.0062], ["S", "4e", 0.2673, 0.0075, 0.8563], ["S", "4e", 0.3708, 0.5998, 0.8301], ["S", "4e", 0.4724, 0.1957, 0.0609]], "relaxed_in": "r²SCAN", "starting_structure": "a measured one from the Crystallography Open Database", "slab": {"atoms": 84, "thickness_A": 17.3, "surface_cell": {"a": 6.51, "b": 14.2, "gamma": 90.0}}}, "ground_state": {"method": "r²SCAN", "program": "dft", "energy_above_hull_meV_per_atom": 0, "magnetic_order": "none"}, "run_times": {"this_property": ["The learned potential PET-OMat, first guess at the structure, which DFT may not use (28 atoms): 18 s on 4 vCPUs (AMD EPYC).", "The learned potential PET-OMat, screening and relaxations of candidate slabs, 4 runs: from 2.6 min (at most 128 atoms, 1 face) to 12 min (at most 128 atoms, 14 faces) on 16 vCPUs (AMD EPYC), summing to 23 min.", "r²SCAN relaxation in a fixed cell, 6 runs (cell with vacuum): from 14 s (28 atoms, 9 k-points, 6 steps) to 61 s (140 atoms, 3 k-points, 6 steps) on 16 vCPUs (AMD EPYC), summing to 3.7 min.", "r²SCAN single point, 9 runs: from 11 s (28 atoms, 40 k-points) to 74 s (140 atoms, 8 k-points, cell with vacuum) on 16 vCPUs (AMD EPYC), summing to 5.0 min.", "r²SCAN single point, 3 runs: from 16 s (28 atoms, 4 k-points, cell with vacuum) to 61 s (56 atoms, 2 k-points, cell with vacuum) on 4 vCPUs (AMD EPYC), summing to 1.7 min.", "r²SCAN single point with band energies, 3 runs (cell with vacuum): from 50 s (56 atoms, 16 k-points, bands at 20 k-points) to 4.5 min (140 atoms, 8 k-points, bands at 11 k-points) on 16 vCPUs (AMD EPYC), summing to 7.1 min.", "r²SCAN single point with band energies, 2 runs (28 atoms, bands at 1 k-point): 13 s (12 k-points) and 28 s (16 k-points) on 4 vCPUs (AMD EPYC).", "HSE06 single point with band energies (28 atoms, 12 k-points, bands at 1 k-point): 23 s on 16 vCPUs (AMD EPYC).", "HSE06 single point, 2 runs (cell with vacuum): 1.7 min (28 atoms, 4 k-points) and 9.6 min (56 atoms, 2 k-points) on 16 vCPUs (AMD EPYC).", "HSE06 single point (84 atoms, 2 k-points, cell with vacuum): 21 min on 32 vCPUs (AMD EPYC).", "Together these used 25 vCPU-hours.", "These runs were for 3 cuts of its faces together."]}}